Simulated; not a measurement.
{"formula": "ScZr2", "space_group": "C2/m", "property": "orbital make-up of the electronic states", "method": {"name": "r²SCAN, with Löwdin's projections of the states", "program": "our DFT code", "known_error": "In our tests on 61 crystals, our DFT code and VASP agreed within 0.05 eV on a centre and 1 point on a share nine times in ten, but another choice of orbitals often changes a share by 10 to 60% of itself, and typically moves a centre by 0.1 eV, or by 0.3 for an early metal's d and 0.7 for a metal's p."}, "notes": ["Our DFT code projects the states on free atoms' orbitals, made orthogonal by Löwdin's method, and our own script averages over energy, so counts and shares are approximate.", "A shell's centre is the mean energy of the middle 80% of its filled states, over all its element's atoms, and its marks are the means around their 10% and 90% points. Its count includes its share of the bonds, so a formally empty shell has one too.", "Energies are from the Fermi level, and states are counted down to −17 eV. A shell may have gaps between its marks, so its centre is a mean and needn't be a level. Weight in a distant band can pull a mark far out, and the centre too.", "Densities of states are of both spins, and are converged to about 5%, except beside narrow peaks and in dips. Those at the Fermi level are averaged over about 0.1 eV, so beside a steep edge they take in its tail.", "The rest of the states lies in shells that aren't named, such as most elements' outer s, or in no orbital, as between the atoms. Most metals' empty p shells aren't projected on, so their neighbours' counts and shares take in part of that weight.", "The d shell of Sc is wide enough to take in part of the neighbours' states, so its weight in the filled states and at the Fermi level can be too high."], "caution": "The crystal's structure or ground state is in some doubt; see the notes after the results.", "structure": {"cell": {"a": 11.765, "b": 3.252, "c": 7.634, "beta": 103.11}, "sites": [["Sc", "4i", 0.0289, 0, 0.3077], ["Zr", "4i", 0.3014, 0, 0.358], ["Zr", "4i", 0.3607, 0, 0.9723]], "relaxed_in": "r²SCAN", "starting_structure": "a calculated one from the Alexandria database"}, "values": {"filled_shells": {"Sc 3d": {"electrons_per_atom": 1.8, "centre_eV": -1.03, "lower_mark_eV": -2.3, "upper_mark_eV": -0.1}, "Zr 4d": {"electrons_per_atom": 3.1, "centre_eV": -1.26, "lower_mark_eV": -2.4, "upper_mark_eV": -0.3}}, "states_at_the_fermi_level_per_eV_per_atom": 0.99, "mean_states_per_eV_per_atom_in_ranges_from_the_fermi_level": {"−1.5 to 0 eV": 1.27, "−0.3 to 0 eV": 1.26, "0 to 0.3 eV": 0.79, "0 to 1.5 eV": 1.39}, "shares_at_the_fermi_level_percent": {"Zr 4d": 53, "Sc 3d": 34, "the rest": 12}, "states_at_the_fermi_level_per_eV_per_atom_of_its_element": {"Sc 3d": 1.02, "Zr 4d": 0.79}}, "ground_state": {"method": "r²SCAN", "program": "our DFT code", "energy_above_hull_meV_per_atom": 18, "magnetic_order": "none"}, "notes_on_the_results": {"notes": ["Within 1.5 eV of the Fermi level the density of states, per eV and atom and averaged over about 0.1 eV, is highest (1.92) at +1.40 eV. Within 1.5 eV of the Fermi level it is lowest (0.76) at +0.15 eV.", "The remaining notes are on the crystal's structure and ground state.", "Another structure of this formula, one from OQMD in space group Cmcm, lies 10 meV per atom below the crystal."]}, "run_times": {"this_property": ["Our DFT code, r²SCAN single point with density of states (6 atoms, 605 k-points, 3,969-point k-mesh for the density of states): 62 s on 16 vCPUs (Intel Xeon)."]}}